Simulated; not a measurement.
{"series": "Quadrupole couplings: pairs of H in oxygen vacancies in amorphous In–Ga–Zn oxide (In:Ga:Zn = 4:1:1)", "what_changes": "the site", "about": "These values are gathered from the members' own records, and the series may have further members that aren't given here. A pair of members is compared in the methods that have both. The methods disagree on it if two put it in opposite orders, each by more than any stated margin, and it's otherwise too close to tell if one is within that margin. Signs are counted likewise. A percentage is null where the mean size is within the margin. Agreement between methods doesn't show that they're right.", "quantities": [{"quantity": "the size of ²H's C_Q at an H on metal at charge 0, in MHz", "methods_and_checks": ["Plane-wave PAW DFT in VASP 6.6.1, with the potentials In_d, Ga_d_GW, Zn, O and H, at 450 eV, in a periodic amorphous cell of about 72 metal atoms, made self-consistent at the one k-point (¼, ¼, ¼). Each run begins with a rough one in PBEsol, which in a charged cell gives a BRMIX warning, as it starts from neutral atoms. Every run is a single point at a structure that r²SCAN relaxed in our DFT code, in a cell that a learned potential had quenched. A defect's structure is a minimum from a search about one site. It needn't be the lowest there, nor its charge the stable one. The cell has one defect for about 100 O, and a uniform background cancels any charge. Its O are matched to the perfect film's by the least movement, which also names any vacant site, and a distance from the defect is from the nearest of that site and its H. r²SCAN and LAK are meta-GGAs, and HSE06 is a screened hybrid. A quadrupole coupling, as NMR sees it, is C_Q = eQV_zz/h, where V_zz is the largest principal value in size of the electric field gradient at the nucleus, with the atoms at rest and no spin. η is that tensor's asymmetry, from 0 to 1, and near 1 the sign of C_Q means little. Q is 2.85783 for ²H, −25.58 for ¹⁷O, 772 for ¹¹⁵In, 107 for ⁷¹Ga and 122 for ⁶⁷Zn, in mb (Pyykkö, Mol. Phys. 116, 1328, 2018), the last good to 8%. The cores are frozen, so their polarisation is left out. The atoms described are any H, any hydroxyl's O, the nearest metal to any H on metal and, where electrons are trapped, the nearby metal or pair of metals whose spheres gain most s electrons in r²SCAN. Beside an H, those must also match the metals that hold the electrons in our DFT code. If that leaves no O or no metal, the most changed one is added, which is that within 4 Å whose 1s level the defect moves most, up or down. In, Ga and Zn count as bonded to O within 2.65, 2.35 and 2.5 Å, and to H within 2.45, 2.2 and 2.25, and H to O within 1.3. Against PySCF's r²SCAN with all electrons in 11 small molecules, the gradients at In, Ga and Zn were on average 10 to 12% too small with the usual potentials, and 2 to 4% with semicore ones, which free the next s and p shells. With either they were about 4% too small at O, and 3% too large at H. In four cells of amorphous InGaZnO₄, semicore potentials raised In's by 10%, Ga's by 9% and Zn's by 4%. No value here is corrected for that. In five defects' cells with the usual potentials, a cutoff of 600 eV or four k-points moved an element's in r²SCAN by under 1% on average. No larger cell was tried, and no second code has repeated a film. Against seven measured couplings of Zn, Ga and O in crystalline oxides and hydroxides, r²SCAN's median miss was 20%, which misses our bar of 15%, LAK's 20% and HSE06's 18%. r²SCAN's were 20 to 26% too small at three Ga, 43% at the one Zn, and up to 17% too large at three O. With semicore potentials, which we tried afterwards, its median miss was 18%. We found none at In or H, or in a film."], "members": [{"member": "cell 1, site 98, H 173 (In3)", "note": "Its form leaves a lasting rearrangement of the film.", "r²SCAN": 0.026, "LAK": 0.027, "HSE06": 0.027}, {"member": "cell 1, site 98, H 174 (In2)", "note": "Its form leaves a lasting rearrangement of the film.", "r²SCAN": 0.066, "LAK": 0.069, "HSE06": 0.068}, {"member": "cell 2, site 171, H 173 (In3)", "r²SCAN": 0.016, "LAK": 0.017, "HSE06": 0.017}, {"member": "cell 2, site 171, H 174 (InGa)", "r²SCAN": 0.077, "LAK": 0.081, "HSE06": 0.079}, {"member": "cell 3, site 166, H 173 (InZn)", "r²SCAN": 0.065, "LAK": 0.067, "HSE06": 0.068}, {"member": "cell 3, site 166, H 174 (InGa)", "r²SCAN": 0.035, "LAK": 0.036, "HSE06": 0.036}, {"member": "cell 4, site 133, H 173 (In2)", "note": "Its form leaves a lasting rearrangement of the film.", "r²SCAN": 0.04, "LAK": 0.041, "HSE06": 0.041}, {"member": "cell 4, site 133, H 174 (In3)", "note": "Its form leaves a lasting rearrangement of the film.", "r²SCAN": 0.041, "LAK": 0.042, "HSE06": 0.042}, {"member": "cell 5, site 103, H 173 (In2)", "r²SCAN": 0.072, "LAK": 0.075, "HSE06": 0.074}, {"member": "cell 5, site 103, H 174 (In2)", "r²SCAN": 0.077, "LAK": 0.08, "HSE06": 0.079}, {"member": "cell 6, site 86, H 173 (InZn)", "r²SCAN": 0.047, "LAK": 0.049, "HSE06": 0.049}, {"member": "cell 6, site 86, H 174 (In2)", "r²SCAN": 0.047, "LAK": 0.049, "HSE06": 0.049}, {"member": "cell 7, site 169, H 173 (In2)", "r²SCAN": 0.057, "LAK": 0.059, "HSE06": 0.059}, {"member": "cell 7, site 169, H 174 (In2)", "r²SCAN": 0.053, "LAK": 0.056, "HSE06": 0.055}], "agreement": {"margin": 0.002, "all methods": {"on_each_member's_sign": {"agree": 14, "disagree": 0}, "on_each_pair's_order": {"agree": 87, "disagree": 0, "too_close_to_tell": 4}}, "LAK against r²SCAN": {"on_each_member's_sign": {"agree": 14, "disagree": 0}, "on_each_pair's_order": {"agree": 87, "disagree": 0, "too_close_to_tell": 4}, "mean_difference": 0.00207, "mean_absolute_difference_as_percent_of_the_mean_size": 4.0, "mean_absolute_difference_in_changes_between_members_as_percent_of_their_mean_size": 5.1}, "HSE06 against r²SCAN": {"on_each_member's_sign": {"agree": 14, "disagree": 0}, "on_each_pair's_order": {"agree": 87, "disagree": 0, "too_close_to_tell": 4}, "mean_difference": 0.00171, "mean_absolute_difference_as_percent_of_the_mean_size": 3.3, "mean_absolute_difference_in_changes_between_members_as_percent_of_their_mean_size": 2.9}}}, {"quantity": "the size of ²H's C_Q at an H on metal at charge +2, in MHz", "methods_and_checks": ["Plane-wave PAW DFT in VASP 6.6.1, with the potentials In_d, Ga_d_GW, Zn, O and H, at 450 eV, in a periodic amorphous cell of about 72 metal atoms, made self-consistent at the one k-point (¼, ¼, ¼). Each run begins with a rough one in PBEsol, which in a charged cell gives a BRMIX warning, as it starts from neutral atoms. Every run is a single point at a structure that r²SCAN relaxed in our DFT code, in a cell that a learned potential had quenched. A defect's structure is a minimum from a search about one site. It needn't be the lowest there, nor its charge the stable one. The cell has one defect for about 100 O, and a uniform background cancels any charge. Its O are matched to the perfect film's by the least movement, which also names any vacant site, and a distance from the defect is from the nearest of that site and its H. r²SCAN and LAK are meta-GGAs, and HSE06 is a screened hybrid. A quadrupole coupling, as NMR sees it, is C_Q = eQV_zz/h, where V_zz is the largest principal value in size of the electric field gradient at the nucleus, with the atoms at rest and no spin. η is that tensor's asymmetry, from 0 to 1, and near 1 the sign of C_Q means little. Q is 2.85783 for ²H, −25.58 for ¹⁷O, 772 for ¹¹⁵In, 107 for ⁷¹Ga and 122 for ⁶⁷Zn, in mb (Pyykkö, Mol. Phys. 116, 1328, 2018), the last good to 8%. The cores are frozen, so their polarisation is left out. The atoms described are any H, any hydroxyl's O, the nearest metal to any H on metal and, where electrons are trapped, the nearby metal or pair of metals whose spheres gain most s electrons in r²SCAN. Beside an H, those must also match the metals that hold the electrons in our DFT code. If that leaves no O or no metal, the most changed one is added, which is that within 4 Å whose 1s level the defect moves most, up or down. In, Ga and Zn count as bonded to O within 2.65, 2.35 and 2.5 Å, and to H within 2.45, 2.2 and 2.25, and H to O within 1.3. Against PySCF's r²SCAN with all electrons in 11 small molecules, the gradients at In, Ga and Zn were on average 10 to 12% too small with the usual potentials, and 2 to 4% with semicore ones, which free the next s and p shells. With either they were about 4% too small at O, and 3% too large at H. In four cells of amorphous InGaZnO₄, semicore potentials raised In's by 10%, Ga's by 9% and Zn's by 4%. No value here is corrected for that. In five defects' cells with the usual potentials, a cutoff of 600 eV or four k-points moved an element's in r²SCAN by under 1% on average. No larger cell was tried, and no second code has repeated a film. Against seven measured couplings of Zn, Ga and O in crystalline oxides and hydroxides, r²SCAN's median miss was 20%, which misses our bar of 15%, LAK's 20% and HSE06's 18%. r²SCAN's were 20 to 26% too small at three Ga, 43% at the one Zn, and up to 17% too large at three O. With semicore potentials, which we tried afterwards, its median miss was 18%. We found none at In or H, or in a film."], "members": [{"member": "cell 1, site 98, H 173 (In3)", "note": "Its form leaves a lasting rearrangement of the film.", "r²SCAN": 0.035, "LAK": 0.036, "HSE06": 0.036}, {"member": "cell 2, site 171, H 173 (In3)", "r²SCAN": 0.023, "LAK": 0.025, "HSE06": 0.024}, {"member": "cell 3, site 166, H 173 (In2)", "r²SCAN": 0.05, "LAK": 0.052, "HSE06": 0.051}, {"member": "cell 4, site 133, H 173 (In2Zn)", "r²SCAN": 0.017, "LAK": 0.018, "HSE06": 0.018}, {"member": "cell 5, site 103, H 173 (In3)", "note": "Its form relaxes to another structure in HSE06.", "r²SCAN": 0.027, "LAK": 0.029, "HSE06": 0.029}, {"member": "cell 6, site 86, H 173 (In2)", "r²SCAN": 0.026, "LAK": 0.027, "HSE06": 0.027}, {"member": "cell 7, site 169, H 173 (In2)", "r²SCAN": 0.025, "LAK": 0.027, "HSE06": 0.027}], "agreement": {"margin": 0.002, "all methods": {"on_each_member's_sign": {"agree": 7, "disagree": 0}, "on_each_pair's_order": {"agree": 16, "disagree": 0, "too_close_to_tell": 5}}, "LAK against r²SCAN": {"on_each_member's_sign": {"agree": 7, "disagree": 0}, "on_each_pair's_order": {"agree": 16, "disagree": 0, "too_close_to_tell": 5}, "mean_difference": 0.00157, "mean_absolute_difference_as_percent_of_the_mean_size": 5.4, "mean_absolute_difference_in_changes_between_members_as_percent_of_their_mean_size": 4.8}, "HSE06 against r²SCAN": {"on_each_member's_sign": {"agree": 7, "disagree": 0}, "on_each_pair's_order": {"agree": 17, "disagree": 0, "too_close_to_tell": 4}, "mean_difference": 0.00129, "mean_absolute_difference_as_percent_of_the_mean_size": 4.4, "mean_absolute_difference_in_changes_between_members_as_percent_of_their_mean_size": 4.0}}}, {"quantity": "the size of ²H's C_Q at a hydroxyl's H at charge +2, in MHz", "methods_and_checks": ["Plane-wave PAW DFT in VASP 6.6.1, with the potentials In_d, Ga_d_GW, Zn, O and H, at 450 eV, in a periodic amorphous cell of about 72 metal atoms, made self-consistent at the one k-point (¼, ¼, ¼). Each run begins with a rough one in PBEsol, which in a charged cell gives a BRMIX warning, as it starts from neutral atoms. Every run is a single point at a structure that r²SCAN relaxed in our DFT code, in a cell that a learned potential had quenched. A defect's structure is a minimum from a search about one site. It needn't be the lowest there, nor its charge the stable one. The cell has one defect for about 100 O, and a uniform background cancels any charge. Its O are matched to the perfect film's by the least movement, which also names any vacant site, and a distance from the defect is from the nearest of that site and its H. r²SCAN and LAK are meta-GGAs, and HSE06 is a screened hybrid. A quadrupole coupling, as NMR sees it, is C_Q = eQV_zz/h, where V_zz is the largest principal value in size of the electric field gradient at the nucleus, with the atoms at rest and no spin. η is that tensor's asymmetry, from 0 to 1, and near 1 the sign of C_Q means little. Q is 2.85783 for ²H, −25.58 for ¹⁷O, 772 for ¹¹⁵In, 107 for ⁷¹Ga and 122 for ⁶⁷Zn, in mb (Pyykkö, Mol. Phys. 116, 1328, 2018), the last good to 8%. The cores are frozen, so their polarisation is left out. The atoms described are any H, any hydroxyl's O, the nearest metal to any H on metal and, where electrons are trapped, the nearby metal or pair of metals whose spheres gain most s electrons in r²SCAN. Beside an H, those must also match the metals that hold the electrons in our DFT code. If that leaves no O or no metal, the most changed one is added, which is that within 4 Å whose 1s level the defect moves most, up or down. In, Ga and Zn count as bonded to O within 2.65, 2.35 and 2.5 Å, and to H within 2.45, 2.2 and 2.25, and H to O within 1.3. Against PySCF's r²SCAN with all electrons in 11 small molecules, the gradients at In, Ga and Zn were on average 10 to 12% too small with the usual potentials, and 2 to 4% with semicore ones, which free the next s and p shells. With either they were about 4% too small at O, and 3% too large at H. In four cells of amorphous InGaZnO₄, semicore potentials raised In's by 10%, Ga's by 9% and Zn's by 4%. No value here is corrected for that. In five defects' cells with the usual potentials, a cutoff of 600 eV or four k-points moved an element's in r²SCAN by under 1% on average. No larger cell was tried, and no second code has repeated a film. Against seven measured couplings of Zn, Ga and O in crystalline oxides and hydroxides, r²SCAN's median miss was 20%, which misses our bar of 15%, LAK's 20% and HSE06's 18%. r²SCAN's were 20 to 26% too small at three Ga, 43% at the one Zn, and up to 17% too large at three O. With semicore potentials, which we tried afterwards, its median miss was 18%. We found none at In or H, or in a film."], "members": [{"member": "cell 1, site 98, H 174 (In3)", "note": "Its form leaves a lasting rearrangement of the film.", "r²SCAN": 0.283, "LAK": 0.284, "HSE06": 0.284}, {"member": "cell 2, site 171, H 174 (In2)", "r²SCAN": 0.238, "LAK": 0.237, "HSE06": 0.239}, {"member": "cell 3, site 166, H 174 (InGa)", "r²SCAN": 0.179, "LAK": 0.176, "HSE06": 0.179}, {"member": "cell 4, site 133, H 174 (In2Zn)", "r²SCAN": 0.165, "LAK": 0.161, "HSE06": 0.165}, {"member": "cell 5, site 103, H 174 (In2Ga)", "note": "Its form relaxes to another structure in HSE06.", "r²SCAN": 0.257, "LAK": 0.257, "HSE06": 0.259}, {"member": "cell 6, site 86, H 174 (InZn2)", "r²SCAN": 0.3, "LAK": 0.301, "HSE06": 0.302}, {"member": "cell 7, site 169, H 174 (In3)", "r²SCAN": 0.218, "LAK": 0.217, "HSE06": 0.219}], "agreement": {"margin": 0.002, "all methods": {"on_each_member's_sign": {"agree": 7, "disagree": 0}, "on_each_pair's_order": {"agree": 21, "disagree": 0}}, "LAK against r²SCAN": {"on_each_member's_sign": {"agree": 7, "disagree": 0}, "on_each_pair's_order": {"agree": 21, "disagree": 0}, "mean_difference": -0.001, "mean_absolute_difference_as_percent_of_the_mean_size": 0.7, "mean_absolute_difference_in_changes_between_members_as_percent_of_their_mean_size": 3.7}, "HSE06 against r²SCAN": {"on_each_member's_sign": {"agree": 7, "disagree": 0}, "on_each_pair's_order": {"agree": 21, "disagree": 0}, "mean_difference": 0.001, "mean_absolute_difference_as_percent_of_the_mean_size": 0.4, "mean_absolute_difference_in_changes_between_members_as_percent_of_their_mean_size": 1.5}}}, {"quantity": "the size of ¹¹⁵In's C_Q at the nearest metal to an H on metal at charge 0, in MHz", "methods_and_checks": ["Plane-wave PAW DFT in VASP 6.6.1, with the potentials In_d, Ga_d_GW, Zn, O and H, at 450 eV, in a periodic amorphous cell of about 72 metal atoms, made self-consistent at the one k-point (¼, ¼, ¼). Each run begins with a rough one in PBEsol, which in a charged cell gives a BRMIX warning, as it starts from neutral atoms. Every run is a single point at a structure that r²SCAN relaxed in our DFT code, in a cell that a learned potential had quenched. A defect's structure is a minimum from a search about one site. It needn't be the lowest there, nor its charge the stable one. The cell has one defect for about 100 O, and a uniform background cancels any charge. Its O are matched to the perfect film's by the least movement, which also names any vacant site, and a distance from the defect is from the nearest of that site and its H. r²SCAN and LAK are meta-GGAs, and HSE06 is a screened hybrid. A quadrupole coupling, as NMR sees it, is C_Q = eQV_zz/h, where V_zz is the largest principal value in size of the electric field gradient at the nucleus, with the atoms at rest and no spin. η is that tensor's asymmetry, from 0 to 1, and near 1 the sign of C_Q means little. Q is 2.85783 for ²H, −25.58 for ¹⁷O, 772 for ¹¹⁵In, 107 for ⁷¹Ga and 122 for ⁶⁷Zn, in mb (Pyykkö, Mol. Phys. 116, 1328, 2018), the last good to 8%. The cores are frozen, so their polarisation is left out. The atoms described are any H, any hydroxyl's O, the nearest metal to any H on metal and, where electrons are trapped, the nearby metal or pair of metals whose spheres gain most s electrons in r²SCAN. Beside an H, those must also match the metals that hold the electrons in our DFT code. If that leaves no O or no metal, the most changed one is added, which is that within 4 Å whose 1s level the defect moves most, up or down. In, Ga and Zn count as bonded to O within 2.65, 2.35 and 2.5 Å, and to H within 2.45, 2.2 and 2.25, and H to O within 1.3. Against PySCF's r²SCAN with all electrons in 11 small molecules, the gradients at In, Ga and Zn were on average 10 to 12% too small with the usual potentials, and 2 to 4% with semicore ones, which free the next s and p shells. With either they were about 4% too small at O, and 3% too large at H. In four cells of amorphous InGaZnO₄, semicore potentials raised In's by 10%, Ga's by 9% and Zn's by 4%. No value here is corrected for that. In five defects' cells with the usual potentials, a cutoff of 600 eV or four k-points moved an element's in r²SCAN by under 1% on average. No larger cell was tried, and no second code has repeated a film. Against seven measured couplings of Zn, Ga and O in crystalline oxides and hydroxides, r²SCAN's median miss was 20%, which misses our bar of 15%, LAK's 20% and HSE06's 18%. r²SCAN's were 20 to 26% too small at three Ga, 43% at the one Zn, and up to 17% too large at three O. With semicore potentials, which we tried afterwards, its median miss was 18%. We found none at In or H, or in a film."], "members": [{"member": "cell 1, site 98, In 12 (4 O and 1 H)", "note": "Its form leaves a lasting rearrangement of the film.", "r²SCAN": 259.0, "LAK": 256.0, "HSE06": 270.0}, {"member": "cell 1, site 98, In 29 (4 O and 1 H)", "note": "Its form leaves a lasting rearrangement of the film.", "r²SCAN": 208.0, "LAK": 207.0, "HSE06": 219.0}, {"member": "cell 2, site 171, In 19 (5 O and 1 H)", "r²SCAN": 199.0, "LAK": 197.0, "HSE06": 211.0}, {"member": "cell 4, site 133, In 33 (5 O and 1 H)", "note": "Its form leaves a lasting rearrangement of the film.", "r²SCAN": 75.0, "LAK": 75.0, "HSE06": 78.0}, {"member": "cell 4, site 133, In 9 (4 O and 2 H)", "note": "Its form leaves a lasting rearrangement of the film.", "r²SCAN": 233.0, "LAK": 233.0, "HSE06": 243.0}, {"member": "cell 5, site 103, In 1 (4 O and 1 H)", "r²SCAN": 268.0, "LAK": 267.0, "HSE06": 278.0}, {"member": "cell 5, site 103, In 22 (5 O and 1 H)", "r²SCAN": 282.0, "LAK": 279.0, "HSE06": 293.0}, {"member": "cell 6, site 86, In 46 (4 O and 1 H)", "r²SCAN": 306.0, "LAK": 304.0, "HSE06": 321.0}, {"member": "cell 7, site 169, In 1 (5 O and 1 H)", "r²SCAN": 180.0, "LAK": 179.0, "HSE06": 186.0}, {"member": "cell 7, site 169, In 45 (5 O and 1 H)", "r²SCAN": 237.0, "LAK": 236.0, "HSE06": 248.0}], "agreement": {"margin": 2.0, "all methods": {"on_each_member's_sign": {"agree": 10, "disagree": 0}, "on_each_pair's_order": {"agree": 45, "disagree": 0}}, "LAK against r²SCAN": {"on_each_member's_sign": {"agree": 10, "disagree": 0}, "on_each_pair's_order": {"agree": 45, "disagree": 0}, "mean_difference": -1.4, "mean_absolute_difference_as_percent_of_the_mean_size": 0.6, "mean_absolute_difference_in_changes_between_members_as_percent_of_their_mean_size": 1.7}, "HSE06 against r²SCAN": {"on_each_member's_sign": {"agree": 10, "disagree": 0}, "on_each_pair's_order": {"agree": 45, "disagree": 0}, "mean_difference": 10.0, "mean_absolute_difference_as_percent_of_the_mean_size": 4.5, "mean_absolute_difference_in_changes_between_members_as_percent_of_their_mean_size": 4.8}}}, {"quantity": "the size of ¹¹⁵In's C_Q at the nearest metal to an H on metal at charge +2, in MHz", "methods_and_checks": ["Plane-wave PAW DFT in VASP 6.6.1, with the potentials In_d, Ga_d_GW, Zn, O and H, at 450 eV, in a periodic amorphous cell of about 72 metal atoms, made self-consistent at the one k-point (¼, ¼, ¼). Each run begins with a rough one in PBEsol, which in a charged cell gives a BRMIX warning, as it starts from neutral atoms. Every run is a single point at a structure that r²SCAN relaxed in our DFT code, in a cell that a learned potential had quenched. A defect's structure is a minimum from a search about one site. It needn't be the lowest there, nor its charge the stable one. The cell has one defect for about 100 O, and a uniform background cancels any charge. Its O are matched to the perfect film's by the least movement, which also names any vacant site, and a distance from the defect is from the nearest of that site and its H. r²SCAN and LAK are meta-GGAs, and HSE06 is a screened hybrid. A quadrupole coupling, as NMR sees it, is C_Q = eQV_zz/h, where V_zz is the largest principal value in size of the electric field gradient at the nucleus, with the atoms at rest and no spin. η is that tensor's asymmetry, from 0 to 1, and near 1 the sign of C_Q means little. Q is 2.85783 for ²H, −25.58 for ¹⁷O, 772 for ¹¹⁵In, 107 for ⁷¹Ga and 122 for ⁶⁷Zn, in mb (Pyykkö, Mol. Phys. 116, 1328, 2018), the last good to 8%. The cores are frozen, so their polarisation is left out. The atoms described are any H, any hydroxyl's O, the nearest metal to any H on metal and, where electrons are trapped, the nearby metal or pair of metals whose spheres gain most s electrons in r²SCAN. Beside an H, those must also match the metals that hold the electrons in our DFT code. If that leaves no O or no metal, the most changed one is added, which is that within 4 Å whose 1s level the defect moves most, up or down. In, Ga and Zn count as bonded to O within 2.65, 2.35 and 2.5 Å, and to H within 2.45, 2.2 and 2.25, and H to O within 1.3. Against PySCF's r²SCAN with all electrons in 11 small molecules, the gradients at In, Ga and Zn were on average 10 to 12% too small with the usual potentials, and 2 to 4% with semicore ones, which free the next s and p shells. With either they were about 4% too small at O, and 3% too large at H. In four cells of amorphous InGaZnO₄, semicore potentials raised In's by 10%, Ga's by 9% and Zn's by 4%. No value here is corrected for that. In five defects' cells with the usual potentials, a cutoff of 600 eV or four k-points moved an element's in r²SCAN by under 1% on average. No larger cell was tried, and no second code has repeated a film. Against seven measured couplings of Zn, Ga and O in crystalline oxides and hydroxides, r²SCAN's median miss was 20%, which misses our bar of 15%, LAK's 20% and HSE06's 18%. r²SCAN's were 20 to 26% too small at three Ga, 43% at the one Zn, and up to 17% too large at three O. With semicore potentials, which we tried afterwards, its median miss was 18%. We found none at In or H, or in a film."], "members": [{"member": "cell 1, site 98, In 7 (4 O and 1 H)", "note": "Its form leaves a lasting rearrangement of the film.", "r²SCAN": 281.0, "LAK": 277.0, "HSE06": 296.0}, {"member": "cell 2, site 171, In 47 (5 O and 1 H)", "r²SCAN": 111.0, "LAK": 110.0, "HSE06": 117.0}, {"member": "cell 3, site 166, In 20 (4 O and 1 H)", "r²SCAN": 188.0, "LAK": 187.0, "HSE06": 198.0}, {"member": "cell 5, site 103, In 22 (5 O and 1 H)", "note": "Its form relaxes to another structure in HSE06.", "r²SCAN": 104.0, "LAK": 102.0, "HSE06": 111.0}, {"member": "cell 6, site 86, In 46 (4 O and 1 H)", "r²SCAN": 285.0, "LAK": 281.0, "HSE06": 299.0}, {"member": "cell 7, site 169, In 1 (5 O and 1 H)", "r²SCAN": 102.0, "LAK": 102.0, "HSE06": 110.0}], "agreement": {"margin": 2.0, "all methods": {"on_each_member's_sign": {"agree": 6, "disagree": 0}, "on_each_pair's_order": {"agree": 14, "disagree": 0, "too_close_to_tell": 1}}, "LAK against r²SCAN": {"on_each_member's_sign": {"agree": 6, "disagree": 0}, "on_each_pair's_order": {"agree": 14, "disagree": 0, "too_close_to_tell": 1}, "mean_difference": -2.0, "mean_absolute_difference_as_percent_of_the_mean_size": 1.1, "mean_absolute_difference_in_changes_between_members_as_percent_of_their_mean_size": 2.0}, "HSE06 against r²SCAN": {"on_each_member's_sign": {"agree": 6, "disagree": 0}, "on_each_pair's_order": {"agree": 14, "disagree": 0, "too_close_to_tell": 1}, "mean_difference": 10.0, "mean_absolute_difference_as_percent_of_the_mean_size": 5.6, "mean_absolute_difference_in_changes_between_members_as_percent_of_their_mean_size": 4.5}}}, {"quantity": "the size of ¹⁷O's C_Q at the most changed O within 4 Å at charge 0, in MHz", "methods_and_checks": ["Plane-wave PAW DFT in VASP 6.6.1, with the potentials In_d, Ga_d_GW, Zn, O and H, at 450 eV, in a periodic amorphous cell of about 72 metal atoms, made self-consistent at the one k-point (¼, ¼, ¼). Each run begins with a rough one in PBEsol, which in a charged cell gives a BRMIX warning, as it starts from neutral atoms. Every run is a single point at a structure that r²SCAN relaxed in our DFT code, in a cell that a learned potential had quenched. A defect's structure is a minimum from a search about one site. It needn't be the lowest there, nor its charge the stable one. The cell has one defect for about 100 O, and a uniform background cancels any charge. Its O are matched to the perfect film's by the least movement, which also names any vacant site, and a distance from the defect is from the nearest of that site and its H. r²SCAN and LAK are meta-GGAs, and HSE06 is a screened hybrid. A quadrupole coupling, as NMR sees it, is C_Q = eQV_zz/h, where V_zz is the largest principal value in size of the electric field gradient at the nucleus, with the atoms at rest and no spin. η is that tensor's asymmetry, from 0 to 1, and near 1 the sign of C_Q means little. Q is 2.85783 for ²H, −25.58 for ¹⁷O, 772 for ¹¹⁵In, 107 for ⁷¹Ga and 122 for ⁶⁷Zn, in mb (Pyykkö, Mol. Phys. 116, 1328, 2018), the last good to 8%. The cores are frozen, so their polarisation is left out. The atoms described are any H, any hydroxyl's O, the nearest metal to any H on metal and, where electrons are trapped, the nearby metal or pair of metals whose spheres gain most s electrons in r²SCAN. Beside an H, those must also match the metals that hold the electrons in our DFT code. If that leaves no O or no metal, the most changed one is added, which is that within 4 Å whose 1s level the defect moves most, up or down. In, Ga and Zn count as bonded to O within 2.65, 2.35 and 2.5 Å, and to H within 2.45, 2.2 and 2.25, and H to O within 1.3. Against PySCF's r²SCAN with all electrons in 11 small molecules, the gradients at In, Ga and Zn were on average 10 to 12% too small with the usual potentials, and 2 to 4% with semicore ones, which free the next s and p shells. With either they were about 4% too small at O, and 3% too large at H. In four cells of amorphous InGaZnO₄, semicore potentials raised In's by 10%, Ga's by 9% and Zn's by 4%. No value here is corrected for that. In five defects' cells with the usual potentials, a cutoff of 600 eV or four k-points moved an element's in r²SCAN by under 1% on average. No larger cell was tried, and no second code has repeated a film. Against seven measured couplings of Zn, Ga and O in crystalline oxides and hydroxides, r²SCAN's median miss was 20%, which misses our bar of 15%, LAK's 20% and HSE06's 18%. r²SCAN's were 20 to 26% too small at three Ga, 43% at the one Zn, and up to 17% too large at three O. With semicore potentials, which we tried afterwards, its median miss was 18%. We found none at In or H, or in a film."], "members": [{"member": "cell 1, site 98, O 123 (In4)", "note": "Its form leaves a lasting rearrangement of the film.", "r²SCAN": 2.72, "LAK": 2.48, "HSE06": 2.9}, {"member": "cell 2, site 171, O 158 (InGa2)", "r²SCAN": 4.49, "LAK": 4.02, "HSE06": 4.74}, {"member": "cell 3, site 166, O 102 (In2GaZn)", "r²SCAN": 3.53, "LAK": 3.34, "HSE06": 3.68}, {"member": "cell 4, site 133, O 78 (InGaZn)", "note": "Its form leaves a lasting rearrangement of the film.", "r²SCAN": 4.38, "LAK": 4.0, "HSE06": 4.59}, {"member": "cell 5, site 103, O 111 (In3Zn)", "r²SCAN": 3.23, "LAK": 3.04, "HSE06": 3.37}, {"member": "cell 6, site 86, O 73 (In3Zn)", "r²SCAN": 2.57, "LAK": 2.33, "HSE06": 2.72}, {"member": "cell 7, site 169, O 151 (In2Zn)", "r²SCAN": 5.83, "LAK": 5.37, "HSE06": 6.12}], "agreement": {"margin": 0.02, "all methods": {"on_each_member's_sign": {"agree": 7, "disagree": 0}, "on_each_pair's_order": {"agree": 20, "disagree": 0, "too_close_to_tell": 1}}, "LAK against r²SCAN": {"on_each_member's_sign": {"agree": 7, "disagree": 0}, "on_each_pair's_order": {"agree": 20, "disagree": 0, "too_close_to_tell": 1}, "mean_difference": -0.31, "mean_absolute_difference_as_percent_of_the_mean_size": 8.1, "mean_absolute_difference_in_changes_between_members_as_percent_of_their_mean_size": 10.5}, "HSE06 against r²SCAN": {"on_each_member's_sign": {"agree": 7, "disagree": 0}, "on_each_pair's_order": {"agree": 21, "disagree": 0}, "mean_difference": 0.196, "mean_absolute_difference_as_percent_of_the_mean_size": 5.1, "mean_absolute_difference_in_changes_between_members_as_percent_of_their_mean_size": 4.9}}}, {"quantity": "the size of ¹⁷O's C_Q at a hydroxyl's O at charge +2, in MHz", "methods_and_checks": ["Plane-wave PAW DFT in VASP 6.6.1, with the potentials In_d, Ga_d_GW, Zn, O and H, at 450 eV, in a periodic amorphous cell of about 72 metal atoms, made self-consistent at the one k-point (¼, ¼, ¼). Each run begins with a rough one in PBEsol, which in a charged cell gives a BRMIX warning, as it starts from neutral atoms. Every run is a single point at a structure that r²SCAN relaxed in our DFT code, in a cell that a learned potential had quenched. A defect's structure is a minimum from a search about one site. It needn't be the lowest there, nor its charge the stable one. The cell has one defect for about 100 O, and a uniform background cancels any charge. Its O are matched to the perfect film's by the least movement, which also names any vacant site, and a distance from the defect is from the nearest of that site and its H. r²SCAN and LAK are meta-GGAs, and HSE06 is a screened hybrid. A quadrupole coupling, as NMR sees it, is C_Q = eQV_zz/h, where V_zz is the largest principal value in size of the electric field gradient at the nucleus, with the atoms at rest and no spin. η is that tensor's asymmetry, from 0 to 1, and near 1 the sign of C_Q means little. Q is 2.85783 for ²H, −25.58 for ¹⁷O, 772 for ¹¹⁵In, 107 for ⁷¹Ga and 122 for ⁶⁷Zn, in mb (Pyykkö, Mol. Phys. 116, 1328, 2018), the last good to 8%. The cores are frozen, so their polarisation is left out. The atoms described are any H, any hydroxyl's O, the nearest metal to any H on metal and, where electrons are trapped, the nearby metal or pair of metals whose spheres gain most s electrons in r²SCAN. Beside an H, those must also match the metals that hold the electrons in our DFT code. If that leaves no O or no metal, the most changed one is added, which is that within 4 Å whose 1s level the defect moves most, up or down. In, Ga and Zn count as bonded to O within 2.65, 2.35 and 2.5 Å, and to H within 2.45, 2.2 and 2.25, and H to O within 1.3. Against PySCF's r²SCAN with all electrons in 11 small molecules, the gradients at In, Ga and Zn were on average 10 to 12% too small with the usual potentials, and 2 to 4% with semicore ones, which free the next s and p shells. With either they were about 4% too small at O, and 3% too large at H. In four cells of amorphous InGaZnO₄, semicore potentials raised In's by 10%, Ga's by 9% and Zn's by 4%. No value here is corrected for that. In five defects' cells with the usual potentials, a cutoff of 600 eV or four k-points moved an element's in r²SCAN by under 1% on average. No larger cell was tried, and no second code has repeated a film. Against seven measured couplings of Zn, Ga and O in crystalline oxides and hydroxides, r²SCAN's median miss was 20%, which misses our bar of 15%, LAK's 20% and HSE06's 18%. r²SCAN's were 20 to 26% too small at three Ga, 43% at the one Zn, and up to 17% too large at three O. With semicore potentials, which we tried afterwards, its median miss was 18%. We found none at In or H, or in a film."], "members": [{"member": "cell 1, site 98, O 129 (In3)", "note": "Its form leaves a lasting rearrangement of the film.", "r²SCAN": 6.13, "LAK": 6.43, "HSE06": 6.11}, {"member": "cell 2, site 171, O 129 (In2)", "r²SCAN": 5.63, "LAK": 5.62, "HSE06": 5.73}, {"member": "cell 3, site 166, O 86 (InGa)", "r²SCAN": 5.52, "LAK": 5.41, "HSE06": 5.63}, {"member": "cell 4, site 133, O 152 (In2Zn)", "r²SCAN": 3.26, "LAK": 3.67, "HSE06": 3.21}, {"member": "cell 5, site 103, O 160 (In2Ga)", "note": "Its form relaxes to another structure in HSE06.", "r²SCAN": 5.33, "LAK": 5.68, "HSE06": 5.3}, {"member": "cell 6, site 86, O 151 (InZn2)", "r²SCAN": 6.09, "LAK": 6.41, "HSE06": 6.11}, {"member": "cell 7, site 169, O 131 (In3)", "r²SCAN": 5.01, "LAK": 5.36, "HSE06": 4.97}], "agreement": {"margin": 0.02, "all methods": {"on_each_member's_sign": {"agree": 7, "disagree": 0}, "on_each_pair's_order": {"agree": 18, "disagree": 2, "too_close_to_tell": 1}}, "LAK against r²SCAN": {"on_each_member's_sign": {"agree": 7, "disagree": 0}, "on_each_pair's_order": {"agree": 18, "disagree": 2, "too_close_to_tell": 1}, "mean_difference": 0.23, "mean_absolute_difference_as_percent_of_the_mean_size": 5.0, "mean_absolute_difference_in_changes_between_members_as_percent_of_their_mean_size": 21.0}, "HSE06 against r²SCAN": {"on_each_member's_sign": {"agree": 7, "disagree": 0}, "on_each_pair's_order": {"agree": 20, "disagree": 0, "too_close_to_tell": 1}, "mean_difference": 0.0129, "mean_absolute_difference_as_percent_of_the_mean_size": 1.0, "mean_absolute_difference_in_changes_between_members_as_percent_of_their_mean_size": 7.3}}}, {"quantity": "the size of ⁷¹Ga's C_Q at the nearest metal to an H on metal at charge 0, in MHz", "methods_and_checks": ["Plane-wave PAW DFT in VASP 6.6.1, with the potentials In_d, Ga_d_GW, Zn, O and H, at 450 eV, in a periodic amorphous cell of about 72 metal atoms, made self-consistent at the one k-point (¼, ¼, ¼). Each run begins with a rough one in PBEsol, which in a charged cell gives a BRMIX warning, as it starts from neutral atoms. Every run is a single point at a structure that r²SCAN relaxed in our DFT code, in a cell that a learned potential had quenched. A defect's structure is a minimum from a search about one site. It needn't be the lowest there, nor its charge the stable one. The cell has one defect for about 100 O, and a uniform background cancels any charge. Its O are matched to the perfect film's by the least movement, which also names any vacant site, and a distance from the defect is from the nearest of that site and its H. r²SCAN and LAK are meta-GGAs, and HSE06 is a screened hybrid. A quadrupole coupling, as NMR sees it, is C_Q = eQV_zz/h, where V_zz is the largest principal value in size of the electric field gradient at the nucleus, with the atoms at rest and no spin. η is that tensor's asymmetry, from 0 to 1, and near 1 the sign of C_Q means little. Q is 2.85783 for ²H, −25.58 for ¹⁷O, 772 for ¹¹⁵In, 107 for ⁷¹Ga and 122 for ⁶⁷Zn, in mb (Pyykkö, Mol. Phys. 116, 1328, 2018), the last good to 8%. The cores are frozen, so their polarisation is left out. The atoms described are any H, any hydroxyl's O, the nearest metal to any H on metal and, where electrons are trapped, the nearby metal or pair of metals whose spheres gain most s electrons in r²SCAN. Beside an H, those must also match the metals that hold the electrons in our DFT code. If that leaves no O or no metal, the most changed one is added, which is that within 4 Å whose 1s level the defect moves most, up or down. In, Ga and Zn count as bonded to O within 2.65, 2.35 and 2.5 Å, and to H within 2.45, 2.2 and 2.25, and H to O within 1.3. Against PySCF's r²SCAN with all electrons in 11 small molecules, the gradients at In, Ga and Zn were on average 10 to 12% too small with the usual potentials, and 2 to 4% with semicore ones, which free the next s and p shells. With either they were about 4% too small at O, and 3% too large at H. In four cells of amorphous InGaZnO₄, semicore potentials raised In's by 10%, Ga's by 9% and Zn's by 4%. No value here is corrected for that. In five defects' cells with the usual potentials, a cutoff of 600 eV or four k-points moved an element's in r²SCAN by under 1% on average. No larger cell was tried, and no second code has repeated a film. Against seven measured couplings of Zn, Ga and O in crystalline oxides and hydroxides, r²SCAN's median miss was 20%, which misses our bar of 15%, LAK's 20% and HSE06's 18%. r²SCAN's were 20 to 26% too small at three Ga, 43% at the one Zn, and up to 17% too large at three O. With semicore potentials, which we tried afterwards, its median miss was 18%. We found none at In or H, or in a film."], "members": [{"member": "cell 2, site 171, Ga 52 (4 O and 1 H)", "r²SCAN": 20.1, "LAK": 20.2, "HSE06": 20.7}, {"member": "cell 3, site 166, Ga 54 (4 O and 1 H)", "r²SCAN": 11.4, "LAK": 11.5, "HSE06": 11.4}], "agreement": {"margin": 0.2, "all methods": {"on_each_member's_sign": {"agree": 2, "disagree": 0}, "on_each_pair's_order": {"agree": 1, "disagree": 0}}, "LAK against r²SCAN": {"on_each_member's_sign": {"agree": 2, "disagree": 0}, "on_each_pair's_order": {"agree": 1, "disagree": 0}, "mean_difference": 0.1, "mean_absolute_difference_as_percent_of_the_mean_size": 0.6, "mean_absolute_difference_in_changes_between_members_as_percent_of_their_mean_size": 0.0}, "HSE06 against r²SCAN": {"on_each_member's_sign": {"agree": 2, "disagree": 0}, "on_each_pair's_order": {"agree": 1, "disagree": 0}, "mean_difference": 0.3, "mean_absolute_difference_as_percent_of_the_mean_size": 1.9, "mean_absolute_difference_in_changes_between_members_as_percent_of_their_mean_size": 6.9}}}, {"quantity": "the size of ⁶⁷Zn's C_Q at the nearest metal to an H on metal at charge 0, in MHz", "methods_and_checks": ["Plane-wave PAW DFT in VASP 6.6.1, with the potentials In_d, Ga_d_GW, Zn, O and H, at 450 eV, in a periodic amorphous cell of about 72 metal atoms, made self-consistent at the one k-point (¼, ¼, ¼). Each run begins with a rough one in PBEsol, which in a charged cell gives a BRMIX warning, as it starts from neutral atoms. Every run is a single point at a structure that r²SCAN relaxed in our DFT code, in a cell that a learned potential had quenched. A defect's structure is a minimum from a search about one site. It needn't be the lowest there, nor its charge the stable one. The cell has one defect for about 100 O, and a uniform background cancels any charge. Its O are matched to the perfect film's by the least movement, which also names any vacant site, and a distance from the defect is from the nearest of that site and its H. r²SCAN and LAK are meta-GGAs, and HSE06 is a screened hybrid. A quadrupole coupling, as NMR sees it, is C_Q = eQV_zz/h, where V_zz is the largest principal value in size of the electric field gradient at the nucleus, with the atoms at rest and no spin. η is that tensor's asymmetry, from 0 to 1, and near 1 the sign of C_Q means little. Q is 2.85783 for ²H, −25.58 for ¹⁷O, 772 for ¹¹⁵In, 107 for ⁷¹Ga and 122 for ⁶⁷Zn, in mb (Pyykkö, Mol. Phys. 116, 1328, 2018), the last good to 8%. The cores are frozen, so their polarisation is left out. The atoms described are any H, any hydroxyl's O, the nearest metal to any H on metal and, where electrons are trapped, the nearby metal or pair of metals whose spheres gain most s electrons in r²SCAN. Beside an H, those must also match the metals that hold the electrons in our DFT code. If that leaves no O or no metal, the most changed one is added, which is that within 4 Å whose 1s level the defect moves most, up or down. In, Ga and Zn count as bonded to O within 2.65, 2.35 and 2.5 Å, and to H within 2.45, 2.2 and 2.25, and H to O within 1.3. Against PySCF's r²SCAN with all electrons in 11 small molecules, the gradients at In, Ga and Zn were on average 10 to 12% too small with the usual potentials, and 2 to 4% with semicore ones, which free the next s and p shells. With either they were about 4% too small at O, and 3% too large at H. In four cells of amorphous InGaZnO₄, semicore potentials raised In's by 10%, Ga's by 9% and Zn's by 4%. No value here is corrected for that. In five defects' cells with the usual potentials, a cutoff of 600 eV or four k-points moved an element's in r²SCAN by under 1% on average. No larger cell was tried, and no second code has repeated a film. Against seven measured couplings of Zn, Ga and O in crystalline oxides and hydroxides, r²SCAN's median miss was 20%, which misses our bar of 15%, LAK's 20% and HSE06's 18%. r²SCAN's were 20 to 26% too small at three Ga, 43% at the one Zn, and up to 17% too large at three O. With semicore potentials, which we tried afterwards, its median miss was 18%. We found none at In or H, or in a film."], "members": [{"member": "cell 3, site 166, Zn 69 (3 O and 1 H)", "r²SCAN": 16.4, "LAK": 16.6, "HSE06": 16.9}, {"member": "cell 6, site 86, Zn 62 (3 O and 1 H)", "r²SCAN": 20.0, "LAK": 20.4, "HSE06": 20.7}], "agreement": {"margin": 0.2, "all methods": {"on_each_member's_sign": {"agree": 2, "disagree": 0}, "on_each_pair's_order": {"agree": 1, "disagree": 0}}, "LAK against r²SCAN": {"on_each_member's_sign": {"agree": 2, "disagree": 0}, "on_each_pair's_order": {"agree": 1, "disagree": 0}, "mean_difference": 0.3, "mean_absolute_difference_as_percent_of_the_mean_size": 1.6, "mean_absolute_difference_in_changes_between_members_as_percent_of_their_mean_size": 5.6}, "HSE06 against r²SCAN": {"on_each_member's_sign": {"agree": 2, "disagree": 0}, "on_each_pair's_order": {"agree": 1, "disagree": 0}, "mean_difference": 0.6, "mean_absolute_difference_as_percent_of_the_mean_size": 3.3, "mean_absolute_difference_in_changes_between_members_as_percent_of_their_mean_size": 5.6}}}]}